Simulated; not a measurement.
{"formula": "La3ScIn12", "space_group": "P4/mmm", "property": "optical response and colour of a metal", "method": {"name": "r²SCAN", "program": "dft", "known_error": "In our tests on 21 metals, its reflectance near 633 nm missed the measured one by 4 percentage points in the median, but by 19 to 28 in copper, TiN and AuAl₂, and in an earlier test by 38 in VN."}, "notes": ["The spectrum is that of independent particles, without local fields or spin–orbit coupling. The free electrons' damping isn't calculated, but taken as 0.1 eV. The transitions between bands are smeared by 0.1 eV, and their lifetimes, which would smooth peaks and dips, are left out.", "A reflectance is a flat surface's at normal incidence, and the colour is that of its mirror reflection in daylight. They and ε are means over polarisations. The film is free-standing and has that mean ε, and the sunlight is AM1.5G. The sphere is far smaller than the wavelength, and a value for a range is a mean over photon energy.", "r²SCAN misplaces the f levels of La, so the transitions from or to them are unreliable.", "The lowest plasmon is taken as the first energy at which ε₁ rises through zero with an ε₂ under 2, or under 5 if that zero is sharp. The strongest peak of energy loss can lie far higher. Over 8 eV ε₁ often grazes zero, so the plasmon can be many eV wide, and another zero could have counted. Its energy hasn't been tested against measurement."], "structure": {"cell": {"a": 4.717, "c": 18.721}, "sites": [["La", "1a", 0, 0, 0], ["La", "2g", 0, 0, 0.2589], ["Sc", "1b", 0, 0, 0.5], ["In", "1c", 0.5, 0.5, 0], ["In", "1d", 0.5, 0.5, 0.5], ["In", "2h", 0.5, 0.5, 0.253], ["In", "4i", 0, 0.5, 0.1291], ["In", "4i", 0, 0.5, 0.3864]], "relaxed_in": "r²SCAN", "starting_structure": "a calculated one from the Alexandria database"}, "values": {"unscreened_plasma_energy_of_free_electrons_eV": 5.13, "least_unscreened_plasma_energy_over_polarisations_eV": 4.94, "polarisation_of_plasmon_and_onset": "none, as they are those of the mean ε", "lowest_plasmon_eV": 11.88, "interband_onset_eV": null, "reflectance_percent": {"450 nm": 67, "550 nm": 72, "633 nm": 73, "650 nm": 73}, "permittivity_at_633_nm": {"ε1": -18, "ε2": 23}, "interband_ε2": {"0.5 eV": 69, "0.75 eV": 34, "1 eV": 45, "1.25 eV": 43, "1.5 eV": 38, "2 eV": 22, "3 eV": 8.2, "5 eV": 7.8}, "plasmonic_quality_−ε1/ε2_at_633_nm": 0.79, "colour_CIELAB": {"L*": 88, "a*": -1, "b*": 4, "C*": 5}, "sunlight_absorbed_by_an_opaque_piece_percent": 29, "daylight_through_a_10_nm_film_percent": 21, "width_of_hyperbolic_range_eV": 0.0, "absorption_of_a_small_sphere_in_water_um2_per_um3": {"400 to 700 nm": 17, "700 to 1350 nm": 3.3}, "mean_interband_ε2_from_800_to_2500_nm": 42}, "ground_state": {"method": "r²SCAN", "program": "dft", "energy_above_hull_meV_per_atom": 11, "magnetic_order": "none"}, "notes_on_the_results": {"notes": ["The free electrons' plasma energy is 5.13 eV (5.2 across c and 4.9 along c). With the transitions between bands, the lowest plasmon lies at 11.88 eV, where the mean ε₁ rises through zero and ε₂, with the free electrons' part, is 0.18.", "The mean ε₂ of the transitions between bands is already over 1 at 0.3 eV, the lowest energy that is looked at, so no onset is given. A clear window, in which it stays under 1 just above the plasmon, is looked for only where the plasmon lies under 5 eV.", "The absorption of a small sphere of it in water has no strong, clear peak between 0.5 and 5 eV, but rises to 66 μm² per μm³ by 5 eV. The sphere's plasmon needs ε₁ near −3.5 and a small ε₂."]}, "run_times": {"this_property": ["r²SCAN single point with independent-particle optics (16 atoms, 243 k-points, 259 bands, k·p interpolation between the k-points): 70 s on 16 vCPUs (AMD EPYC)."]}}